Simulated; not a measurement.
{"formula": "La2CuZn", "space_group": "P4/mmm", "property": "plasma frequency and Fermi velocity", "method": {"name": "r²SCAN", "program": "The DFT code and BoltzTraP2 26.3.1", "known_error": "In our tests on 28 metals, its plasma frequencies missed the measured ones by 13% in the median and were mostly too high, most of all in the magnets Fe and FeSn, at 1.7 and 2.6 times the measured."}, "notes": ["BoltzTraP2 interpolated the bands from 476 irreducible k-points. The sums over the Fermi surface are at 300 K, without spin–orbit coupling. The plasma frequency is Drude's, unscreened. All electrons are taken to have one mean free path λ, which isn't calculated. Correlations that make electrons heavier are left out."], "caution": "The crystal's structure or ground state is in some doubt; see the notes after the results.", "structure": {"cell": {"a": 5.233, "c": 3.715}, "sites": [["La", "2e", 0, 0.5, 0.5], ["Cu", "1a", 0, 0, 0], ["Zn", "1c", 0.5, 0.5, 0]], "relaxed_in": "r²SCAN", "starting_structure": "a calculated one from the Alexandria database"}, "values": {"plasma_frequency_eV": 4.28, "rms_fermi_velocity_1e5_m_per_s": 3.97, "resistivity_times_mean_free_path_1e-16_ohm_m2": 12.9, "lowest_plasma_frequency_eV": 4.23, "highest_plasma_frequency_eV": 4.39, "resistivity_times_mean_free_path_along_best_axis_1e-16_ohm_m2": 12.1, "resistivity_times_mean_free_path_along_worst_axis_1e-16_ohm_m2": 13.3}, "ground_state": {"method": "r²SCAN", "program": "dft", "energy_above_hull_meV_per_atom": 43, "magnetic_order": "none"}, "notes_on_the_results": {"notes": ["The plasma frequency is 4.23 eV in the ab plane and 4.39 along c, with a root mean square of 4.28. On their own k-mesh, these sums have 1.13 states per eV and atom at the Fermi level.", "The resistivity times λ is 13.3 × 10⁻¹⁶ Ω m² in the ab plane and 12.1 along c, with a harmonic mean of 12.9.", "The remaining notes are on the crystal's structure and ground state.", "Another structure of this formula, one built by analogy with a form of Tb₂CuZn, in space group P4/mmm too but with its atoms arranged differently, lies 12 meV per atom below the crystal."]}, "run_times": {"this_property": ["r²SCAN single point with band energies, 5 runs (4 atoms, 432 k-points): from 9 s (bands at 84 k-points) to 30 s (bands at 320 k-points) on 4 vCPUs (Intel Xeon), summing to 94 s.", "BoltzTraP2, band interpolation and Boltzmann transport, 3 runs (4 atoms, 5 bands): from 5 s (195 irreducible k-points) to 6 s (476 irreducible k-points) on 4 vCPUs (AMD EPYC), summing to 17 s.", "Together these used 7.4 vCPU-minutes."]}}